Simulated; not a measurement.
{"formula": "Gd2SnS5", "space_group": "Pbam", "property": "orbital make-up of the electronic states", "method": {"name": "r²SCAN, with Löwdin's projections of the states", "program": "our DFT code", "known_error": "In our tests on 61 crystals, our DFT code and VASP agreed within 0.05 eV on a centre and 1 point on a share nine times in ten, but another choice of orbitals often changes a share by 10 to 60% of itself, and typically moves a centre by 0.1 eV, or by 0.3 for an early metal's d and 0.7 for a metal's p."}, "notes": ["Our DFT code projects the states on free atoms' orbitals, made orthogonal by Löwdin's method, and our own script averages over energy, so counts and shares are approximate.", "A shell's centre is the mean energy of the middle 80% of its filled states, over all its element's atoms, and its marks are the means around their 10% and 90% points. Its count includes its share of the bonds, so a formally empty shell has one too.", "r²SCAN puts Gd's filled 4f states about 3 eV too high, and its empty ones too low.", "Energies are from the valence-band top, and states are counted down to −12 eV, or −17 for Gd 5d, Sn 5s, Sn 5p and S 3p. A shell may have gaps between its marks, so its centre is a mean and needn't be a level. Weight in a distant band can pull a mark far out, and the centre too.", "The shares of the highest filled and the lowest empty state are means over any states that are degenerate with them. Those within 0.3 eV can differ, since a flatter band nearby can outweigh that state.", "The rest of the states lies in shells that aren't named, such as most elements' outer s, or in no orbital, as between the atoms. Most metals' empty p shells aren't projected on, so their neighbours' counts and shares take in part of that weight.", "The d shell of Gd is wide enough to take in part of the neighbours' states, so its weight in the filled states can be too high.", "These states are calculated without spin–orbit coupling, which would split Gd 4f and Sn 5p.", "The remaining notes are on the crystal's structure and ground state.", "r²SCAN can choose the wrong magnetic order, or give one to a crystal that really has none."], "caution": "The crystal's structure or ground state is in some doubt; see the notes after the results.", "structure": {"cell": {"a": 7.794, "b": 11.368, "c": 3.836}, "sites": [["Gd", "4g", 0.0311, 0.327, 0], ["Sn", "2b", 0, 0, 0.5], ["S", "2d", 0, 0.5, 0.5], ["S", "4g", 0.1701, 0.0939, 0], ["S", "4h", 0.1737, 0.8058, 0.5]], "relaxed_in": "r²SCAN", "starting_structure": "a measured one from the Crystallography Open Database"}, "values": {"filled_shells": {"Gd 5d": {"electrons_per_atom": 1.8, "centre_eV": null, "lower_mark_eV": null, "upper_mark_eV": -1.4}, "Gd 4f": {"electrons_per_atom": 7.1, "centre_eV": -4.85, "lower_mark_eV": -4.9, "upper_mark_eV": -4.7}, "Sn 5s": {"electrons_per_atom": 1.2, "centre_eV": -8.18, "lower_mark_eV": -13.8, "upper_mark_eV": -4.7}, "Sn 5p": {"electrons_per_atom": 1.9, "centre_eV": null, "lower_mark_eV": null, "upper_mark_eV": -2.3}, "S 3p": {"electrons_per_atom": 4.6, "centre_eV": -2.6, "lower_mark_eV": -4.9, "upper_mark_eV": -0.9}}, "shares_within_0.3_eV_of_the_valence_band_top_percent": {"S 3p": 88, "Gd 5d": 6, "Gd 4f": 2, "Sn 5p": 1, "the rest": 3}, "shares_within_0.3_eV_of_the_conduction_band_bottom_percent": {"Sn 5s": 34, "S 3p": 32, "Gd 5d": 21, "Gd 4f": 1, "Sn 5p": 1, "the rest": 10}, "shares_of_the_highest_filled_state_percent": {"S 3p": 91, "Gd 5d": 5, "Gd 4f": 1, "the rest": 2}, "shares_of_the_lowest_empty_state_percent": {"Sn 5s": 39, "S 3p": 27, "Gd 5d": 20, "Gd 4f": 1, "the rest": 13}}, "ground_state": {"method": "r²SCAN", "program": "our DFT code", "energy_above_hull_meV_per_atom": 2, "magnetic_order": "antiferromagnetic"}, "notes_on_the_results": {"notes": ["Part of Gd 5d lies far down, among the s bands, which pull its lower mark down to −12.2 eV, and can pull its centre too, which comes out at −3.97 eV, so neither is given as a value.", "Part of Sn 5p lies far down, among the s bands, which pull its lower mark down to −13.1 eV, and can pull its centre too, which comes out at −6.30 eV, so neither is given as a value.", "The remaining notes are on the crystal's structure and ground state.", "In r²SCAN, a gap as narrow as this crystal's is often half the real one, or less."]}, "run_times": {"this_property": ["Our DFT code, r²SCAN single point with density of states (16 atoms, 96 k-points, 525-point k-mesh for the density of states, spin-polarised): 2.0 min on 16 vCPUs (AMD EPYC)."]}}